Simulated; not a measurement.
{"property": "adsorption energy beyond DFT", "adsorbate": "Hf(NMe2)4", "adsorbate_name": "tetrakis(dimethylamido)hafnium", "adsorbate_formula": "C8H24HfN4", "surface": "bare TiN(100)", "series": ["Adsorption of compounds of Hf on bare TiN(100), changing the ligands", "Adsorption of the compounds M(NMe2)4 on bare TiN(100), changing the central atom M", "Adsorption of Hf(NMe2)4 on the bare (100) faces of cubic nitrides and carbides, changing the compound", "Adsorption of Hf(NMe2)4 on the metals, nitrides and oxides that meet in selective deposition, changing the surface"], "definition": "The energy of the slab with one adsorbate, less those of the relaxed clean slab and the free adsorbate, so that a negative one means binding. It has no zero-point, thermal or spin–orbit term.", "slab": "The slab was cut from the bulk crystal, with 4 atomic layers. The lowest 2 are held at the bulk's places. Its cell has 52 Ti and 52 N, and one adsorbate on one side, which is 0.86 per nm².", "structures": "A value beyond DFT is from single points on r²SCAN+rVV10's lattice and structures, and not at its own minimum. The structure with the adsorbate is the lowest found in which it stays whole, from poses that learned potentials proposed. Its Hf is bonded to 1 N of the surface; 3 of its N are each bonded to 1 Ti of the surface.", "methods": {"RPA": "Exact exchange and the RPA's correlation on PBEsol's orbitals, with PAW, cutoffs of 570 eV for the orbitals and 200 eV for the response, and the DFT code's own corrections for that cutoff and for the mesh. It takes the whole slab, without spin, in a cell 26 Å high, with a shifted 2×2 mesh, and the free adsorbate in a box. The slab has Fermi–Dirac smearing of 0.1 eV.", "the functionals": "Plane-wave PAW DFT, with a dipole correction and Gaussian smearing of 0.2 eV, extrapolated to none. r²SCAN+rVV10 relaxed the slabs at a cutoff of 570 eV with a shifted 2×2 mesh, and their energies are single points with a Γ-centred 3×3 mesh. rev-vdW-DF2 and vdW-DF2 each relaxed the lowest structure and its references again, with no search of its own (so a looser form may be lower in it) and with the slab scaled to its own lattice, at 510 eV (570 for vdW-DF2). The free adsorbate is in a box, at Γ with 0.01 eV of smearing, relaxed from a conformer that the learned potential OrbMol chose. The DFT code's cutoffs are the middle of a smooth edge, and its single points have its search for lower electronic states. The slab's runs have no spin."}, "known_errors": {"beyond DFT": "This sort of face and adsorbate is unchecked against measurements. In tests of convergence alone, a finer mesh or a higher response cutoff moved the RPA by 0.01 eV (1%) on average.", "the functionals": "Against 5 measured energies of small molecules on RuO₂, IrO₂ and TiN, r²SCAN+rVV10 failed our check. It missed them by 0.47 eV on average (41% of their mean), mostly binding too strongly. The other methods' errors in the energies were 31% in rev-vdW-DF2, 17% in vdW-DF2 and 36% in RPBE. None of those adsorbates had Hf. Against the RPA on its own structures, on Cu, Ru, Mo and TiN, r²SCAN+rVV10 bound molecules more strongly by 0.42 eV on average (44%, in 38 cases), and atoms and radicals by 0.45 eV (12%, in 17). rev-vdW-DF2 did so by 21% and 13%. In 70 random cases, two searches that were at least as thorough as this one differed by over 0.05 eV in five (by up to 1.2 eV, or about 50%), and in a sixth only one of them found a minimum with the molecule whole. So a lower structure is missed in a few per cent or more. In 25 cases, 1.3 to 2 times the area moved the energy by 0.02 eV on average (1%), and 0.19 at most. On ten metallic faces two more held layers moved CO's and O's energies by 0.06 eV on average (2%), and by 0.13 at most. "}, "adsorption_energy_eV": {"RPA": -2.56, "r²SCAN+rVV10": -3.03, "rev-vdW-DF2": -2.52, "vdW-DF2": -1.84}, "agreement": "All the methods agree on the sign.", "structure": {"about": "In Å, from the slab's nearest atom, with z along the outward normal.", "cell_ang": [[10.77, 0.0, 0.0], [0.0, 10.77, 0.0], [0.0, 0.0, 30.0]], "adsorbate": ["Hf -0.96 2.01 2.39", "C 0.74 4.58 2.79", "N -0.56 4.17 2.27", "C -1.54 5.02 2.96", "H 1.02 5.59 2.44", "H 0.74 4.60 3.88", "H 1.54 3.91 2.45", "H -1.60 4.78 4.03", "H -2.54 4.90 2.52", "H -1.27 6.07 2.84", "C -3.51 0.28 2.68", "N -3.01 1.60 2.28", "C -4.03 2.57 2.68", "H -4.50 0.11 2.22", "H -2.84 -0.51 2.36", "H -3.66 0.20 3.76", "H -3.79 3.56 2.30", "H -4.13 2.64 3.77", "H -5.01 2.28 2.28", "C 1.55 0.43 2.80", "N 0.21 0.17 2.26", "C -0.29 -1.02 2.97", "H 1.93 1.40 2.46", "H 2.28 -0.32 2.46", "H 1.54 0.42 3.89", "H -1.21 -1.38 2.52", "H 0.44 -1.84 2.88", "H -0.47 -0.81 4.03", "C 0.37 2.36 5.24", "N -0.83 2.05 4.49", "C -1.89 1.79 5.44", "H 1.22 2.55 4.59", "H 0.23 3.24 5.88", "H 0.65 1.53 5.91", "H -2.83 1.56 4.94", "H -1.65 0.94 6.10", "H -2.07 2.65 6.10"], "nearest_atoms_of_the_slab": ["Ti 0.00 0.00 0.00", "Ti -0.83 4.22 0.00", "N -0.46 2.10 0.16", "Ti -2.62 1.67 -0.07", "N -2.96 3.77 -0.01", "N -2.12 -0.40 -0.01", "N -4.64 1.26 -0.07", "Ti -4.19 -0.82 -0.17", "N 1.23 4.60 -0.06", "N 2.05 0.44 -0.07", "Ti -5.04 3.36 -0.17", "Ti 0.80 6.68 -0.17", "N -1.27 6.26 0.00", "Ti 1.68 2.52 -0.16", "N 0.39 -2.05 -0.01", "Ti -1.69 -2.46 -0.16", "Ti 2.47 -1.63 -0.17", "Ti -3.35 5.84 -0.16", "N -6.25 -1.22 0.00", "N -7.08 2.93 0.01", "Ti -6.66 0.85 -0.19", "Ti 3.28 5.01 -0.17", "N -5.42 5.42 0.00", "N 2.87 7.07 -0.01", "N -3.76 -2.87 0.00"]}, "run_times": ["the RPA on PBEsol's orbitals, in the DFT code, 2 runs (104 to 141 atoms): 297 to 328 s each on one H200.", "the RPA on PBEsol's orbitals, for the free adsorbate, in the DFT code (37 atoms): 140 s on one H200."]}